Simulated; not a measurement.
{"formula": "Ca2FeRhSn4", "space_group": "Amm2", "property": "magnetocrystalline anisotropy and orbital moments", "method": {"name": "r²SCAN with spin–orbit coupling, in the projected form, by second variation, summed by tetrahedra", "program": "dft", "known_error": "On 20 ferromagnetic metals in our tests, given their measured structures and orders, it had the measured easy direction for 16 and the anisotropy constant within a factor of two for 10, but another order can reverse its sign. r²SCAN has no unique form for spins that can tilt. On 60 random magnets with small cells, in the DFT code but with smearing, older PAW data and coarser k-meshes, the spin–orbit part in its multicollinear form, which we trust less, differed from the projected form's by a median of 21%, and had the other sign for 6. In the projected form, second variation came within 10% of self-consistent runs for 56 of the 58 of those that had both."}, "notes": ["The anisotropy is for 0 K, and includes the dipolar energy. We haven't tested the orbital moments against measurements.", "An element's sites are numbered as they come in the structure.", "The remaining notes are on the crystal's structure and ground state.", "r²SCAN puts the magnetic metals Cr, Fe and Co too low in energy beside many of their compounds, so one that has been made can seem unstable, most of all where that element is among its competing phases.", "A non-collinear magnetic order, of which none was calculated, may be lower.", "r²SCAN can give a metal moments that are too large, or that the real one lacks, and can choose the wrong order."], "values": {"anisotropy_constant_MJ_per_m3": 0.15, "anisotropy_energy_meV_per_magnetic_atom": 0.17, "easy_axis": "a", "hard_axis": "b", "direction_is_clear_of_the_k_point_error": true, "spin_magnetisation_T": 0.15, "orbital_moments_μB": {"spins along a": {"Ca2": 0.0, "Fe": 0.09, "Sn1": 0.001}, "spins along c": {"Ca2": -0.002, "Fe": 0.083, "Sn1": 0.003}}}, "structure": {"cell": {"a": 7.537, "b": 4.279, "c": 11.153}, "sites": [["Ca", "2a", 0, 0, 0], ["Ca", "2b", 0.5, 0, 0.1329], ["Fe", "2a", 0, 0, 0.2778], ["Rh", "2b", 0.5, 0, 0.8571], ["Sn", "4c", 0.205, 0, 0.7136], ["Sn", "4c", 0.2975, 0, 0.4244]], "relaxed_in": "r²SCAN", "starting_structure": "a calculated one from the Open Quantum Materials Database"}, "ground_state": {"method": "r²SCAN", "program": "dft", "energy_above_hull_meV_per_atom": 101, "magnetic_order": "ferromagnetic"}, "notes_on_the_results": {"notes": ["Spin–orbit coupling is added to the collinear state by second variation. In r²SCAN the spin moments within atomic spheres are Fe 2.63, Sn1 −0.03 μB.", "The easiest direction is a. Spins along c cost 0.174 meV per magnetic atom more, and along b, the hardest, 0.766. The barrier between the first two is K = 0.155 MJ/m³, to within about 0.068 from the k-points and how they are summed.", "In meV per magnetic atom, the energy along c less that along a is made of +0.200 from spin–orbit coupling in second variation with smearing, −0.020 from removing the smearing and −0.006 from the dipolar fields between the atoms (without a sample's shape). Half the change in each element's spin–orbit energy is Ca −0.006, Fe +0.118, Rh +0.047, Sn +0.030. That splits what two elements cause together equally between them, and would add up to the first part if second order were exact.", "Orbital moments are means over a site's atoms, projected on orthogonalised (Löwdin) atomic orbitals, in second variation, and positive where parallel to the atom's spin.", "The anisotropy field 2|K|/M would be 2.58 T and the hardness 2.92, but no field, magnetic hardness or energy product is given as a value where μ₀M is under 0.2 T.", "The dipolar part is summed over the spin density of the run without spin–orbit coupling. It leaves out each atom's field on itself, taking an atom to be all the points that lie nearest to it.", "In its projected form, r²SCAN sees the spin density only along the direction that is being tested, so a tilt of the spins away from that direction has no exchange field.", "The finest k-mesh has 8,100 points. The directions' energies are summed on it by tetrahedra, which have no smearing but converge more slowly with the k-mesh. The density, the spin and orbital moments and the elements' shares have a Gaussian smearing of 0.1 eV. The PAW data and the cutoff, of 561 eV, are the defaults of the DFT code."]}, "run_times": {"this_property": ["r²SCAN single point (8 atoms, 300 k-points, spin-polarised): 62 s on 4 vCPUs (Intel Xeon).", "NumPy and SciPy, dipolar sum over the spin density: 4 s on 4 vCPUs (Intel Xeon).", "r²SCAN single point with force-theorem magnetic anisotropy, continued from the converged state, 2 runs (8 atoms, 300 k-points, spin-polarised): 8.9 min (2,400-point k-mesh for the non-self-consistent bands) and 21 min (8,100-point k-mesh for the non-self-consistent bands) on 4 vCPUs (Intel Xeon).", "Together these used 2.1 vCPU-hours."]}}